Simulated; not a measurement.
{"formula": "SmRh6Ge4", "space_group": "P-6m2", "property": "relaxed structure and formation energy", "method": {"name": "r²SCAN", "program": "our DFT code", "known_error": "On compounds of trivalent lanthanides with 4f in the core in our tests, it missed measured volumes by 1.5% and five formation enthalpies by 0.1 eV per atom on average. Its competing phases and elements may have used one too. Put on one zero, their energies agreed within 0.13 meV per atom in nine of ten, but about one magnetic run in fifty ended in another state."}, "notes": ["A learned potential took the relaxation's first steps, and DFT finished it. No distortion of lower symmetry was looked for, except any that an order of spins or orbitals brings, so the crystal may be unstable against one.", "The hull is built from a list of measured and predicted phases of these elements, in the same method. Most of those were relaxed by a learned potential and then loosely by DFT, which in a few left the potential's cell as it was.", "The states at the Fermi level are averaged over about 0.1 eV.", "A label such as Rh1 counts that element's sites, in the structure's order.", "The formation energy is relative to rhombohedral Sm, fcc Rh and diamond Ge.", "Our list of phases has no other structure of this formula, so none was compared.", "Sm is calculated as trivalent, with its 4f electrons held in the core, so their moment and levels are left out. Its PAW file is pslibrary's, regenerated with an added f projector that was set by agreement with VASP.", "Holding 4f in the core leaves false steps in formation energy from one lanthanide to the next. The energy above the hull mostly cancels these steps. A frozen 4f shell overstates the lanthanides' contraction. In our r²SCAN tests against measured cells, insulators' volumes were typically 2% too large with Pr or Nd and 1 to 2% too small with Dy to Tm, against 0.5% too large with Y, La or Lu."], "values": {"formation_energy_eV_per_atom": -0.786, "energy_above_hull_meV_per_atom": 0, "band_gap_eV": 0.0, "states_at_fermi_level_per_eV_per_atom": 0.35, "unenhanced_sommerfeld_coefficient_mJ_per_K2_per_mol_of_atoms": 0.82, "density_g_per_cm3": 10.32, "volume_Å3_per_atom": 15.48, "magnetic_order_without_4f_moments": "none", "dimensions_of_bonding": 3, "is_polar": false, "nearest_neighbours_Å": {"Rh–Ge": 2.46, "Sm–Ge": 3.11}, "neighbours": {"Sm": "6 Ge at 3.11 Å, 6 Rh at 3.13 Å and 2 Sm at 3.84 Å [6 more Rh at 3.60 Å]", "Rh1": "5 Ge (1 at 2.48 and 4 at 2.54 Å) and 6 Rh (2 at 2.87 and 4 at 2.91 Å)", "Rh2": "4 Ge (2 at 2.46 and 2 at 2.53 Å), 6 Rh (2 at 2.86 and 4 at 2.91 Å) and 2 Sm at 3.13 Å", "Ge1": "9 Rh (3 at 2.48 and 6 at 2.53 Å) [tricapped trigonal prism]", "Ge2": "6 Rh (2 at 2.46 and 4 at 2.54 Å), 2 Ge at 2.91 Å and 2 Sm at 3.11 Å"}, "lowest_mixture_of_other_formulas": [{"formula": "Sm2Rh12Ge7", "space_group": "P-3", "share_of_atoms": 0.764, "formation_energy_eV_per_atom": -0.757, "structure_is_from": "Alexandria"}, {"formula": "RhGe", "space_group": "Pnma", "share_of_atoms": 0.145, "formation_energy_eV_per_atom": -0.558, "structure_is_from": "the Materials Project"}, {"formula": "SmRh2Ge2", "space_group": "I4/mmm", "share_of_atoms": 0.091, "formation_energy_eV_per_atom": -0.972, "structure_is_from": "the Materials Project"}], "energy_above_that_mixture_meV_per_atom": -38}, "structure": {"cell": {"a": 7.154, "c": 3.841}, "sites": [["Sm", "1a", 0, 0, 0], ["Rh", "3j", 0.5332, 0.4668, 0], ["Rh", "3k", 0.1999, 0.8001, 0.5], ["Ge", "1c", "1/3", "2/3", 0], ["Ge", "3k", 0.8022, 0.1978, 0.5]], "relaxed_in": "r²SCAN", "before_relaxation": {"source": "a calculated one from the Materials Project", "space_group": "P-6m2", "cell": {"a": 7.156, "c": 3.848}, "sites": [["Sm", "1a", 0, 0, 0], ["Rh", "3j", 0.5332, 0.4668, 0], ["Rh", "3k", 0.2, 0.8, 0.5], ["Ge", "1c", "1/3", "2/3", 0], ["Ge", "3k", 0.8021, 0.1979, 0.5]]}}, "measured": ["The measured magnetic order is ferromagnetic, at 0.4 K, by magnetisation, on a single crystal (Zhang et al., arXiv:2510.27585, 2025). The calculation holds the 4f electrons of Sm in the core, and so leaves out their moments.", "The measured Curie temperature is 1.65 K, from the magnetic susceptibility, on a single crystal (Zhang et al., arXiv:2510.27585, 2025). The calculation holds the 4f electrons of Sm in the core, and so leaves out their moments.", "The measured direction of the moments is in the basal plane, at 0.4 K, from magnetisation curves, on a single crystal (Zhang et al., arXiv:2510.27585, 2025). The calculation holds the 4f electrons of Sm in the core, and so leaves out their moments.", "A real order can be non-collinear, or repeat over a longer distance than any of the few arrangements that are calculated."], "notes_on_the_results": {"notes": ["The relaxed crystal is itself among the listed phases, one from the Materials Project, and the Materials Project or the COD lists a sample in its space group.", "No lower state came from starting with parallel spins."]}, "run_times": {"relaxation_and_ground_state": ["The learned potential PET-OMat, first guess at the structure, which DFT may not use (11 atoms): 6 s on 4 vCPUs (AMD EPYC).", "Our DFT code, r²SCAN single point, 5 runs (11 atoms): from 11 s (225 k-points, light settings) to 31 s (637 k-points) on 4 vCPUs (AMD EPYC), summing to 1.8 min.", "Our DFT code, r²SCAN relaxation (11 atoms, 270 k-points, 5 steps): 15 s on 16 vCPUs (AMD EPYC).", "Our DFT code, r²SCAN single point with band energies (11 atoms, 360 k-points, bands at 128 k-points): 19 s on 16 vCPUs (AMD EPYC).", "Together these used 17 vCPU-minutes."]}}